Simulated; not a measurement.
{"formula": "Nb3AuGa2", "space_group": "Cmmm", "property": "plasma frequency and Fermi velocity", "method": {"name": "r²SCAN", "program": "The DFT code and BoltzTraP2 26.3.1", "known_error": "In our tests on 28 metals, its plasma frequencies missed the measured ones by 13% in the median and were mostly too high, most of all in the magnets Fe and FeSn, at 1.7 and 2.6 times the measured."}, "notes": ["BoltzTraP2 interpolated the bands from 864 irreducible k-points. The sums over the Fermi surface are at 300 K, without spin–orbit coupling. The plasma frequency is Drude's, unscreened. All electrons are taken to have one mean free path λ, which isn't calculated. Correlations that make electrons heavier are left out."], "structure": {"cell": {"a": 4.07, "b": 11.577, "c": 4.258}, "sites": [["Nb", "2a", 0, 0, 0], ["Nb", "4i", 0, 0.3301, 0], ["Au", "2c", 0.5, 0, 0.5], ["Ga", "4j", 0, 0.1635, 0.5]], "relaxed_in": "r²SCAN", "starting_structure": "a calculated one from the Alexandria database"}, "values": {"plasma_frequency_eV": 4.79, "rms_fermi_velocity_1e5_m_per_s": 6.47, "resistivity_times_mean_free_path_1e-16_ohm_m2": 14.8, "lowest_plasma_frequency_eV": 3.06, "highest_plasma_frequency_eV": 5.75, "resistivity_times_mean_free_path_along_best_axis_1e-16_ohm_m2": 11.1, "resistivity_times_mean_free_path_along_worst_axis_1e-16_ohm_m2": 25.8}, "ground_state": {"method": "r²SCAN", "program": "dft", "energy_above_hull_meV_per_atom": 85, "magnetic_order": "none"}, "notes_on_the_results": {"notes": ["The plasma frequency is 5.75 eV along a, 5.15 along b and 3.06 along c, with a root mean square of 4.79. On their own k-mesh, these sums have 0.35 states per eV and atom at the Fermi level.", "The resistivity times λ is 11.1 × 10⁻¹⁶ Ω m² along a, 13.5 along b and 25.8 along c, with a harmonic mean of 14.8."]}, "run_times": {"this_property": ["r²SCAN single point with band energies (6 atoms, 480 k-points, bands at 136 k-points): 14 s on 4 vCPUs (AMD EPYC).", "r²SCAN single point with band energies, 4 runs (6 atoms, 480 k-points): from 6 s (bands at 342 k-points) to 10 s (bands at 320 k-points) on 16 vCPUs (AMD EPYC), summing to 33 s.", "BoltzTraP2, band interpolation and Boltzmann transport, 3 runs (6 atoms, 5 bands): from 7 s (136 irreducible k-points) to 11 s (864 irreducible k-points) on 4 vCPUs (AMD EPYC), summing to 26 s.", "Together these used 11 vCPU-minutes."]}}